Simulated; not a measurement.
{"material": "amorphous B₀.₅Ga₀.₅O₀.₉₁N₀.₃₉ on Ge", "family": "amorphous insulators on silicon, germanium and other cubic channels", "design": {"channel": "Ge", "host": "B", "guest": "Ga", "share": 0.5, "nitrogen": 0.3}, "what": "one cell of amorphous B₀.₅Ga₀.₅O₀.₉₁N₀.₃₉", "formula": "Ga29B29N22O54", "method": "Quenched from the melt with the learned potential PET-MAD, which also gave the vibrations, and relaxed with its cell in r²SCAN (our DFT code). The gap with vibrations is from one snapshot, so its difference from the gap at rest is noisy. A gap is at Γ. It passes over one filled level for every 20 anions, and up to as many empty ones that are spread over fewer than ten atoms. The optical permittivity is from r²SCAN in VASP.", "check_against_measurements": {"summary": "This method failed its check, against internal photoemission from one group on 12 channels and photoemission from seven groups on silicon. Between channels, a change in the insulator's conduction edge over the channel's valence edge was 0.68 eV off (root mean square), where 0.5 was allowed and predicting no change gives 0.70. A change of insulator was 0.69 eV off for electrons, against 0.64, and 0.87 for holes, against 0.92. Without silica, both were about twice as far off as predicting no change. Against internal photoemission, the conduction edges of insulators other than silica lay 0.5 eV too low on silicon, on average, and 0.5 eV too high on germanium. Barriers for holes were 0.7 eV too high on average, and Al₂O₃'s and HfO₂'s on silicon 0.9 to 2.3 eV too high. Nine of the alloy channels weren't compared, SiGe among them. The channel's gap, which the barrier for electrons subtracts, is unchecked, as are the density, the permittivity and the bonds.", "properties": {}}, "caveats": ["By our own rule, a cell is partly crystallised if its cations' strongest Bragg peak is over half a perfect crystal's. Glassy ones have 0.15 to 0.4 of it, and some lie between.", "The hybrid's gaps of these glasses can miss those of real films by about 2 eV either way. Silica's is 9.9 eV against a measured 8.9 (Afanas'ev and Stesmans, 2000)."], "quench_ps": 14.4, "partly_crystallised": false, "density_g_cm3": 3.288, "optical_permittivity_zz": 2.913, "gap_ev": {"r2scan": 3.245, "hse06": 4.244, "dielectric_dependent_pbe0": 5.834, "dielectric_dependent_pbe0_with_vibrations": 5.634}, "cations": {"B": {"anions_around": 3.0, "median_bond_angstrom": 1.393}, "Ga": {"anions_around": 4.103, "median_bond_angstrom": 1.899}}, "largest_force_left_ev_angstrom": 0.047, "structure_from_learned_potential": {"lattice_angstrom": [[12.139, 0.0, 0.0], [0.0, 12.139, 0.0], [0.0, 0.0, 12.139]], "sites_fractional": [["B", 0.118, 0.5683, 0.8599], ["O", 0.3189, 0.7749, 0.8556], ["O", 0.0478, 0.0585, 0.7154], ["B", 0.3479, 0.9633, 0.6258], ["N", 0.3191, 0.7565, 0.2227], ["O", 0.1013, 0.6821, 0.8601], ["O", 0.0518, 0.2182, 0.139], ["O", 0.4871, 0.6427, 0.704], ["B", 0.0733, 0.0425, 0.8236], ["B", 0.2114, 0.7262, 0.2723], ["N", 0.7567, 0.1414, 0.3959], ["Ga", 0.1019, 0.9627, 0.6087], ["B", 0.8384, 0.1853, 0.6546], ["Ga", 0.4227, 0.2328, 0.0572], ["O", 0.795, 0.9159, 0.5062], ["N", 0.1098, 0.5394, 0.1585], ["Ga", 0.4127, 0.361, 0.7816], ["B", 0.1205, 0.9142, 0.9775], ["N", 0.03, 0.2178, 0.3454], ["O", 0.2484, 0.3148, 0.2712], ["Ga", 0.2925, 0.1614, 0.2711], ["O", 0.652, 0.517, 0.6564], ["O", 0.9636, 0.6716, 0.9978], ["B", 0.5433, 0.8894, 0.5487], ["B", 0.3662, 0.125, 0.7608], ["O", 0.9137, 0.1904, 0.5648], ["O", 0.6639, 0.3739, 0.5172], ["Ga", 0.059, 0.2092, 0.6191], ["Ga", 0.7095, 0.0553, 0.5202], ["B", 0.4196, 0.7752, 0.9007], ["N", 0.4663, 0.3617, 0.1273], ["O", 0.2982, 0.1656, 0.1143], ["O", 0.4784, 0.0031, 0.0787], ["O", 0.8165, 0.7333, 0.5549], ["O", 0.7425, 0.5921, 0.4498], ["Ga", 0.6066, 0.6703, 0.0138], ["B", 0.9155, 0.9269, 0.4875], ["N", 0.4277, 0.2141, 0.7212], ["Ga", 0.0694, 0.0733, 0.3847], ["O", 0.6547, 0.0549, 0.2306], ["Ga", 0.9756, 0.5558, 0.0892], ["O", 0.3687, 0.0153, 0.7282], ["O", 0.4415, 0.6973, 0.9815], ["B", 0.381, 0.8254, 0.3], ["B", 0.741, 0.814, 0.5383], ["O", 0.4924, 0.4586, 0.8735], ["Ga", 0.394, 0.6609, 0.1293], ["Ga", 0.4437, 0.4775, 0.0159], ["B", 0.1899, 0.5316, 0.0697], ["O", 0.1147, 0.2676, 0.7514], ["O", 0.8088, 0.3963, 0.8353], ["O", 0.3029, 0.4845, 0.4277], ["B", 0.6239, 0.4156, 0.6101], ["Ga", 0.4681, 0.0955, 0.4615], ["B", 0.8328, 0.6323, 0.5068], ["O", 0.1885, 0.0409, 0.2909], ["B", 0.0701, 0.2461, 0.8636], ["Ga", 0.1443, 0.1426, 0.0507], ["B", 0.7077, 0.0991, 0.3087], ["O", 0.4536, 0.4669, 0.3158], ["B", 0.1258, 0.5406, 0.2787], ["N", 0.2393, 0.8926, 0.6333], ["O", 0.4329, 0.1024, 0.3096], ["Ga", 0.5821, 0.6448, 0.5696], ["O", 0.6976, 0.412, 0.2671], ["B", 0.887, 0.318, 0.8266], ["N", 0.8449, 0.4878, 0.0783], ["O", 0.9332, 0.5856, 0.5178], ["B", 0.2512, 0.5897, 0.4354], ["O", 0.6133, 0.9898, 0.9363], ["N", 0.6808, 0.6016, 0.8999], ["B", 0.053, 0.7218, 0.9548], ["B", 0.6422, 0.2296, 0.0271], ["O", 0.432, 0.8767, 0.5892], ["Ga", 0.5103, 0.9963, 0.2241], ["B", 0.5872, 0.8779, 0.944], ["O", 0.8727, 0.3817, 0.4258], ["N", 0.0988, 0.3572, 0.5477], ["O", 0.1529, 0.5238, 0.9624], ["Ga", 0.1655, 0.9229, 0.194], ["O", 0.7214, 0.2903, 0.0522], ["N", 0.6243, 0.7984, 0.5532], ["O", 0.946, 0.9859, 0.3973], ["O", 0.1002, 0.8078, 0.0107], ["Ga", 0.3721, 0.5629, 0.6231], ["O", 0.8815, 0.2617, 0.2284], ["N", 0.1206, 0.9405, 0.8609], ["O", 0.3559, 0.3043, 0.9296], ["N", 0.1343, 0.0936, 0.5283], ["O", 0.3262, 0.8575, 0.3932], ["O", 0.4845, 0.8603, 0.2742], ["Ga", 0.582, 0.561, 0.7924], ["B", 0.9929, 0.233, 0.2293], ["O", 0.5056, 0.2228, 0.527], ["N", 0.5349, 0.5805, 0.1195], ["Ga", 0.883, 0.2313, 0.4092], ["Ga", 0.8052, 0.3683, 0.1584], ["Ga", 0.2972, 0.7931, 0.5254], ["O", 0.1269, 0.7992, 0.2644], ["O", 0.9796, 0.3139, 0.8905], ["O", 0.2715, 0.2008, 0.4338], ["Ga", 0.5666, 0.4584, 0.2089], ["Ga", 0.9945, 0.457, 0.4817], ["O", 0.8754, 0.2369, 0.7466], ["O", 0.1676, 0.2651, 0.9435], ["O", 0.0507, 0.128, 0.8944], ["O", 0.5028, 0.8463, 0.8736], ["O", 0.0951, 0.5086, 0.7716], ["O", 0.3355, 0.0498, 0.5349], ["Ga", 0.1695, 0.4088, 0.6866], ["N", 0.1944, 0.6216, 0.3313], ["Ga", 0.1571, 0.321, 0.3991], ["Ga", 0.2324, 0.8685, 0.7874], ["O", 0.078, 0.4588, 0.3442], ["B", 0.4967, 0.2513, 0.6324], ["B", 0.55, 0.0486, 0.0054], ["O", 0.9836, 0.8858, 0.5634], ["N", 0.3158, 0.4441, 0.7003], ["Ga", 0.7371, 0.447, 0.413], ["N", 0.5547, 0.1693, 0.0033], ["N", 0.5721, 0.9937, 0.5045], ["B", 0.4199, 0.5037, 0.4192], ["O", 0.5505, 0.35, 0.6701], ["B", 0.2696, 0.2382, 0.9008], ["N", 0.3077, 0.5248, 0.0973], ["B", 0.2472, 0.1156, 0.5026], ["Ga", 0.7861, 0.5023, 0.9367], ["N", 0.4789, 0.5534, 0.5022], ["N", 0.1437, 0.9899, 0.0629], ["N", 0.2669, 0.6477, 0.5349], ["O", 0.6383, 0.816, 0.0195], ["O", 0.2868, 0.1429, 0.8445], ["O", 0.7464, 0.1256, 0.6465], ["Ga", 0.3416, 0.4169, 0.2137]]}, "structure_after_r2scan": {"lattice_angstrom": [[12.125, -0.058, 0.018], [-0.058, 12.23, 0.068], [0.018, 0.068, 11.947]], "sites_fractional": [["B", 0.132, 0.5813, 0.8496], ["O", 0.3206, 0.7998, 0.8801], ["O", 0.0425, 0.0626, 0.718], ["B", 0.3475, 0.9587, 0.635], ["N", 0.3233, 0.7506, 0.2269], ["O", 0.1172, 0.7013, 0.8476], ["O", 0.0519, 0.2153, 0.1382], ["O", 0.4812, 0.6443, 0.7079], ["B", 0.0687, 0.0437, 0.827], ["B", 0.213, 0.7228, 0.2718], ["N", 0.7572, 0.1396, 0.3993], ["Ga", 0.1012, 0.9635, 0.6168], ["B", 0.8366, 0.1839, 0.6621], ["Ga", 0.4224, 0.2304, 0.0579], ["O", 0.7939, 0.9137, 0.5111], ["N", 0.1128, 0.5443, 0.1483], ["Ga", 0.4144, 0.3607, 0.7797], ["B", 0.103, 0.9127, 0.98], ["N", 0.0273, 0.2164, 0.3468], ["O", 0.2472, 0.3114, 0.2684], ["Ga", 0.2923, 0.1588, 0.2723], ["O", 0.6484, 0.5228, 0.6527], ["O", 0.9694, 0.6468, 0.9642], ["B", 0.5412, 0.8876, 0.5527], ["B", 0.368, 0.1251, 0.759], ["O", 0.9123, 0.1942, 0.5712], ["O", 0.6595, 0.3839, 0.5095], ["Ga", 0.0594, 0.2089, 0.6198], ["Ga", 0.7088, 0.0516, 0.5252], ["B", 0.4252, 0.7873, 0.9107], ["N", 0.4662, 0.3583, 0.1283], ["O", 0.2973, 0.1588, 0.1131], ["O", 0.4803, 0.9999, 0.0798], ["O", 0.8142, 0.7294, 0.5488], ["O", 0.7553, 0.5949, 0.4263], ["Ga", 0.6114, 0.6711, 0.0155], ["B", 0.9143, 0.9249, 0.4935], ["N", 0.4291, 0.2157, 0.7196], ["Ga", 0.0659, 0.0731, 0.3876], ["O", 0.6549, 0.0517, 0.2335], ["Ga", 0.9781, 0.5495, 0.0807], ["O", 0.3774, 0.0176, 0.7292], ["O", 0.4491, 0.7035, 0.9867], ["B", 0.3801, 0.8238, 0.3029], ["B", 0.7395, 0.8107, 0.5382], ["O", 0.4952, 0.457, 0.8728], ["Ga", 0.4006, 0.6584, 0.1333], ["Ga", 0.4471, 0.4756, 0.0169], ["B", 0.1986, 0.5392, 0.0634], ["O", 0.1108, 0.2719, 0.7523], ["O", 0.8186, 0.4067, 0.8277], ["O", 0.3015, 0.4855, 0.4262], ["B", 0.6201, 0.4226, 0.6045], ["Ga", 0.4663, 0.0928, 0.4659], ["B", 0.8372, 0.6326, 0.4958], ["O", 0.1852, 0.0407, 0.2933], ["B", 0.0701, 0.2483, 0.8673], ["Ga", 0.1422, 0.1374, 0.0504], ["B", 0.7093, 0.0978, 0.3103], ["O", 0.4558, 0.46, 0.3197], ["B", 0.1249, 0.5393, 0.272], ["N", 0.2363, 0.8888, 0.6442], ["O", 0.4321, 0.0997, 0.3108], ["Ga", 0.5744, 0.6498, 0.5724], ["O", 0.6998, 0.405, 0.2625], ["B", 0.8883, 0.3213, 0.8283], ["N", 0.8439, 0.4894, 0.0755], ["O", 0.9367, 0.5861, 0.5153], ["B", 0.2483, 0.5884, 0.4344], ["O", 0.626, 0.9912, 0.9456], ["N", 0.6829, 0.6066, 0.8962], ["B", 0.0483, 0.7219, 0.941], ["B", 0.6419, 0.2296, 0.0192], ["O", 0.4293, 0.8727, 0.5939], ["Ga", 0.5097, 0.9942, 0.2277], ["B", 0.5988, 0.8797, 0.9503], ["O", 0.8733, 0.3802, 0.4275], ["N", 0.099, 0.3578, 0.5453], ["O", 0.1745, 0.5421, 0.95], ["Ga", 0.1584, 0.9236, 0.1998], ["O", 0.7202, 0.2926, 0.0415], ["N", 0.6226, 0.7978, 0.5557], ["O", 0.9459, 0.9818, 0.3999], ["O", 0.0704, 0.8069, 0.01], ["Ga", 0.3673, 0.5646, 0.6247], ["O", 0.8807, 0.261, 0.2253], ["N", 0.1083, 0.9392, 0.8627], ["O", 0.3572, 0.3013, 0.929], ["N", 0.1333, 0.0924, 0.5314], ["O", 0.321, 0.8582, 0.3941], ["O", 0.4852, 0.8593, 0.2807], ["Ga", 0.5807, 0.5632, 0.7926], ["B", 0.9915, 0.2314, 0.2284], ["O", 0.5099, 0.2212, 0.5238], ["N", 0.5393, 0.5763, 0.1203], ["Ga", 0.8812, 0.2316, 0.4129], ["Ga", 0.8057, 0.3656, 0.1516], ["Ga", 0.292, 0.7937, 0.5291], ["O", 0.1293, 0.7953, 0.2643], ["O", 0.9798, 0.3154, 0.8954], ["O", 0.2716, 0.1985, 0.4349], ["Ga", 0.5679, 0.4524, 0.2101], ["Ga", 0.9958, 0.4579, 0.4775], ["O", 0.8673, 0.2349, 0.7573], ["O", 0.1686, 0.2666, 0.9439], ["O", 0.0514, 0.1294, 0.8995], ["O", 0.5133, 0.8516, 0.8783], ["O", 0.101, 0.5238, 0.7625], ["O", 0.3321, 0.0447, 0.5365], ["Ga", 0.1679, 0.411, 0.6852], ["N", 0.1908, 0.6181, 0.329], ["Ga", 0.1548, 0.3185, 0.3964], ["Ga", 0.2081, 0.8416, 0.7967], ["O", 0.0745, 0.4557, 0.3347], ["B", 0.4985, 0.2526, 0.6295], ["B", 0.5545, 0.0477, 0.0083], ["O", 0.9816, 0.8864, 0.5725], ["N", 0.3145, 0.4437, 0.7018], ["Ga", 0.7423, 0.4499, 0.4058], ["N", 0.5536, 0.1672, 0.0017], ["N", 0.5703, 0.9919, 0.5085], ["B", 0.4192, 0.503, 0.4202], ["O", 0.5488, 0.3541, 0.6658], ["B", 0.2694, 0.2375, 0.8991], ["N", 0.3128, 0.5244, 0.0987], ["B", 0.2464, 0.1125, 0.5041], ["Ga", 0.7909, 0.5102, 0.9295], ["N", 0.4754, 0.5579, 0.5021], ["N", 0.1296, 0.9858, 0.0669], ["N", 0.2627, 0.6476, 0.5342], ["O", 0.6494, 0.8146, 0.0244], ["O", 0.284, 0.1442, 0.84], ["O", 0.7466, 0.1208, 0.6525], ["Ga", 0.3426, 0.4147, 0.2155]]}, "run_times": ["r²SCAN and HSE06 on the channel's crystal in our DFT code (8 atoms): 44 s on 16 vCPUs (Intel Xeon).", "melt, quench and vibrations of the glass with PET-MAD, 6 runs (134 atoms): 4,200 to 6,665 s each on 4 vCPUs (AMD EPYC).", "r²SCAN relaxation of the glass in our DFT code, 6 runs (134 atoms): 223 to 1,014 s each on 16 vCPUs (AMD EPYC, Intel Xeon).", "levels of the glass in our DFT code, once with HSE06 and twice with dielectric-dependent PBE0, 6 runs (134 atoms): 351 to 719 s each on 16 vCPUs (AMD EPYC, Intel Xeon).", "melt and quench of the insulator on the channel with PET-MAD, 10 runs (268 atoms): 950 to 1,632 s each on 16 vCPUs (AMD EPYC, Intel Xeon).", "r²SCAN relaxation of the stack in our DFT code, 10 runs (268 atoms): 263 to 537 s each on 16 vCPUs (AMD EPYC, Intel Xeon)."]}